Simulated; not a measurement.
{"formula": "HfZrC2", "space_group": "R-3m", "property": "orbital make-up of the electronic states", "method": {"name": "r²SCAN, with Löwdin's projections of the states", "program": "our DFT code", "known_error": "In our tests on 61 crystals, our DFT code and VASP agreed within 0.05 eV on a centre and 1 point on a share nine times in ten, but another choice of orbitals often changes a share by 10 to 60% of itself, and typically moves a centre by 0.1 eV, or by 0.3 for an early metal's d and 0.7 for a metal's p."}, "notes": ["Our DFT code projects the states on free atoms' orbitals, made orthogonal by Löwdin's method, and our own script averages over energy, so counts and shares are approximate.", "A shell's centre is the mean energy of the middle 80% of its filled states, over all its element's atoms, and its marks are the means around their 10% and 90% points. Its count includes its share of the bonds, so a formally empty shell has one too.", "Energies are from the Fermi level, and states are counted down to −17 eV. A shell may have gaps between its marks, so its centre is a mean and needn't be a level. Weight in a distant band can pull a mark far out, and the centre too.", "Densities of states are of both spins, and are converged to about 5%, except beside narrow peaks and in dips. Those at the Fermi level are averaged over about 0.1 eV, so beside a steep edge they take in its tail.", "The rest of the states lies in shells that aren't named, such as most elements' outer s, or in no orbital, as between the atoms. Most metals' empty p shells aren't projected on, so their neighbours' counts and shares take in part of that weight.", "These states are calculated without spin–orbit coupling, which would split Hf 5d."], "values": {"filled_shells": {"Hf 5d": {"electrons_per_atom": 2.7, "centre_eV": null, "lower_mark_eV": null, "upper_mark_eV": -1.5}, "Zr 4d": {"electrons_per_atom": 2.7, "centre_eV": null, "lower_mark_eV": null, "upper_mark_eV": -1.4}, "C 2p": {"electrons_per_atom": 3.3, "centre_eV": -2.7, "lower_mark_eV": -4.5, "upper_mark_eV": -1.2}}, "states_at_the_fermi_level_per_eV_per_atom": 0.12, "mean_states_per_eV_per_atom_in_ranges_from_the_fermi_level": {"−1.5 to 0 eV": 0.25, "−0.3 to 0 eV": 0.11, "0 to 0.3 eV": 0.13, "0 to 1.5 eV": 0.17}, "shares_at_the_fermi_level_percent": {"C 2p": 65, "Zr 4d": 17, "Hf 5d": 15, "the rest": 4}, "states_at_the_fermi_level_per_eV_per_atom_of_its_element": {"Hf 5d": 0.071, "Zr 4d": 0.084, "C 2p": 0.16}}, "structure": {"cell": {"a": 3.306, "c": 16.198}, "sites": [["Hf", "3a", 0, 0, 0], ["Zr", "3b", 0, 0, 0.5], ["C", "6c", 0, 0, 0.2513]], "relaxed_in": "r²SCAN", "starting_structure": "a calculated one from the Alexandria database"}, "ground_state": {"method": "r²SCAN", "program": "our DFT code", "energy_above_hull_meV_per_atom": 2, "magnetic_order": "none"}, "notes_on_the_results": {"notes": ["Part of Hf 5d lies far down, among the s bands, which pull its lower mark down to −10.2 eV, and can pull its centre too, which comes out at −3.63 eV, so neither is given as a value.", "Part of Zr 4d lies far down, among the s bands, which pull its lower mark down to −9.3 eV, and can pull its centre too, which comes out at −3.33 eV, so neither is given as a value.", "Within 1.5 eV of the Fermi level the density of states, per eV and atom and averaged over about 0.1 eV, is highest (0.47) at the lower end of that range. Within 1.5 eV of the Fermi level it is lowest (0.11) at −0.15 eV."]}, "run_times": {"this_property": ["Our DFT code, r²SCAN single point with density of states (4 atoms, 13×13×13 k-mesh, 23×23×23 k-mesh for the density of states): 9 s on 16 vCPUs (AMD EPYC)."]}}